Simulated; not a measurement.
{"formula": "TaMnCo", "space_group": "Imma", "property": "Bader charges", "method": {"name": "r²SCAN, with Bader's analysis of the density", "program": "our DFT code", "known_error": "In our tests on over 100 crystals, our DFT code's and VASP's mean charges of an element differed by 0.01 e in the median, and by about 0.3 e at most, in perchlorates, where our DFT code's match a calculation with all the electrons."}, "notes": ["A Bader charge is not an oxidation state: in a salt it's usually smaller, and in an alloy it also counts how the atoms share the space.", "Our own script averages the atoms' charges, and gives any maximum of the density on a bond between two like atoms of a non-metal or metalloid to those atoms.", "Electrons between the atoms, as in an electride, count as an atom's unless the density has a maximum there.", "The values leave out spin–orbit coupling.", "The remaining notes are on the crystal's structure and ground state.", "r²SCAN puts the magnetic metals Cr, Fe and Co too low in energy beside many of their compounds, so one that has been made can seem unstable, most of all where that element is among its competing phases.", "r²SCAN can give a metal moments that are too large, or that the real one lacks, and can choose the wrong order."], "structure": {"cell": {"a": 4.947, "b": 4.843, "c": 6.721}, "sites": [["Ta", "4e", 0, 0.25, 0.6296], ["Mn", "4c", 0.25, 0.25, 0.25], ["Co", "4a", 0, 0, 0]], "relaxed_in": "r²SCAN", "starting_structure": "a calculated one from the Alexandria database"}, "values": {"mean_charges_e": {"Ta": 0.83, "Mn": -0.13, "Co": -0.71}, "mean_basin_volumes_Å3": {"Ta": 15.2, "Mn": 12.1, "Co": 12.9}}, "ground_state": {"method": "r²SCAN", "program": "our DFT code", "energy_above_hull_meV_per_atom": 96, "magnetic_order": "ferromagnetic"}, "run_times": {"this_property": ["Our DFT code, r²SCAN single point with Bader charges (6 atoms, 10×10×10 k-mesh, spin-polarised): 93 s on 4 vCPUs (AMD EPYC)."]}}